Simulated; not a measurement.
{"formula": "Ti3Te4", "space_group": "C2/m", "property": "surface energy and work function", "of": {"face": "(3 1 -3)", "terminations": ["TiTe2 (out of TiTe4), with Ti at 0.30 Å beneath it as cut", "2 Te (out of TiTe4), with Ti at 0.31 Å beneath it as cut"]}, "method": {"name": "r²SCAN+rVV10 on a slab", "program": "dft", "known_error": "In our r²SCAN tests on four faces of Fe and Ni, work functions were 0.25 to 1.0 eV too low, and Fe's mean surface energy matched measurement; other magnets' are untested."}, "notes": ["The slab was started in the crystal's magnetic order, and no other was tried at the face.", "The surface stress is rough: in our test on one face of a metal, it went from 0.8 to 1.9 N/m with the mesh and the thickness.", "The moments are sizes, for each element's outermost atoms, however deep those lie. Each is within a sphere whose radius is about 0.4 of its atom's shortest bond, so a change in that bond at the face changes the value by that alone.", "The cut isn't flat, but goes round some atoms.", "The cut breaks 12.7 Ti–Te (2.75 to 3.00 Å) and 2.3 Ti–Ti (3.23 to 3.42 Å) bonds per nm², for the two new faces together.", "The slab's two sides differ, so its energy and stress are their means, and any pair of numbers is in the order of the terminations.", "The slab is bare and stoichiometric. A learned potential (PET-OMat) chose its cut and starting positions, from which r²SCAN+rVV10 relaxed it, with its middle held. A reconstruction may have been missed, and no other thickness was tried.", "The values leave out spin–orbit coupling.", "The remaining notes are on the crystal's structure and ground state.", "r²SCAN+rVV10 can give a metal moments that are too large, or that the real one lacks, and can choose the wrong order."], "caution": "Some of these results are doubtful; see the notes after them.", "structure": {"cell": {"a": 14.508, "b": 3.856, "c": 6.979, "beta": 117.91}, "sites": [["Ti", "2a", 0, 0, 0], ["Ti", "4i", 0.2506, 0, 0.2981], ["Te", "4i", 0.1092, 0, 0.4517], ["Te", "4i", 0.3634, 0, 0.0308]], "relaxed_in": "r²SCAN+rVV10", "starting_structure": "a calculated one from the Materials Project", "slab": {"atoms": 42, "thickness_A": 12.0, "surface_cell": {"a": 9.28, "b": 9.35, "gamma": 87.0}}}, "values": {"mean_surface_energy_J_per_m2": 0.67, "work_function_eV": [4.39, 4.52], "mean_tensile_surface_stress_averaged_over_directions_N_per_m": 0.2, "outer_atoms_move_out_from_slab_middle_A": [{"Te": {"least": 0.14, "greatest": 0.25}, "Ti": -1.72}, {"Te": 0.0}], "moment_within_spheres_of_topmost_atoms_μB": [{"Ti": 0.74}, {"Ti": 0.67}], "their_moment_within_spheres_in_the_crystal_μB": [{"Ti": 1.07}, {"Ti": 0.68}]}, "ground_state": {"method": "r²SCAN+rVV10", "program": "dft", "energy_above_hull_meV_per_atom": 0, "magnetic_order": "ferrimagnetic"}, "notes_on_the_results": {"notes": ["Relaxing forms new Ti–Te bonds of 2.64 Å in place of severed ones.", "It moves Ti atoms by up to 2.2 Å, so the values are of a face that has rearranged, and may no longer end as it was cut.", "The remaining notes are on the crystal's structure and ground state.", "Spin–orbit coupling takes the ground state's density of states at the Fermi level from 0.54 to 0.69 per eV per atom."]}, "run_times": {"this_property": ["The learned potential PET-OMat, first guess at the structure, which DFT may not use (7 atoms): 8 s on 4 vCPUs (AMD EPYC).", "The learned potential PET-OMat, screening and relaxations of candidate slabs, 3 runs (at most 96 atoms): from 49 s (1 face) to 3.0 min (15 faces) on 16 vCPUs, summing to 4.8 min.", "r²SCAN+rVV10 relaxation in a fixed cell, 4 runs (spin-polarised, cell with vacuum): from 6.7 min (14 atoms, 50 k-points, 4 steps) to 1.7 h (42 atoms, 16 k-points, 7 steps) on 16 vCPUs, summing to 2.5 h.", "r²SCAN+rVV10 single point, 4 runs (spin-polarised): from 2.2 min (7 atoms, 1,188 k-points) to 3.8 min (7 atoms, 1,320 k-points) on 16 vCPUs (AMD EPYC), summing to 13 min.", "r²SCAN+rVV10 single point, 2 runs (42 atoms, spin-polarised, cell with vacuum): 13 min (40 k-points) and 30 min (36 k-points) on 32 vCPUs (AMD EPYC).", "Together these used 68 vCPU-hours.", "These runs were for 3 cuts of its faces together."]}}